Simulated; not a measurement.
{"property": "how strain changes a hop's barrier", "host": "polar orthorhombic HfO2", "formula": "HfO2", "defect": "an interstitial H", "symbol": "H_i", "method": "Plane-wave PAW DFT, in a supercell of 144 sites with one k-point away from Γ, Gaussian smearing of 0.01 eV and no symmetry, at 0 K and without vibrations, dispersion or spin–orbit coupling. The starts are the lowest form and the highest saddle of the lowest path for long-range travel that a search with elastic bands had found in r²SCAN, without strain and with an older build. r²SCAN relaxed the atoms to 0.005 eV/Å without strain, and to 0.01 at each strain of the series. The saddle, to twice those forces, came from a minimum-mode search that tested its curvature and order once but not its ends, and was mostly followed by relaxations across that mode and our own Newton steps along it. HSE06, PBEsol and DD-r²SCAN each moved the atoms again, without strain. Each method has its own lattice and elastic constants, and its cutoff's middle is 570 eV in r²SCAN, 510 eV in HSE06, 510 eV in PBEsol and 570 eV in DD-r²SCAN. DD-r²SCAN is a dielectric-dependent global hybrid on r²SCAN, whose 21.2% of exact exchange is the inverse of r²SCAN's optical permittivity. Each relaxed cell was searched for lower electronic states. A strained one starts from the unstrained structure and magnetic order, so another form may come lower under strain. Dipoles come from the stress less the perfect supercell's, averaged over the defect's own symmetry. Charged formation energies have Kumagai and Oba's correction, with r²SCAN's static permittivity and its slope in the strain. Their dipoles take the band edge's own slope, in place of the program's estimated offset. A barrier is a plain difference of energies.", "known_error": "This kind missed its check against measurements. The main methods missed five measured migration volumes, all small, by 93% of their mean size on average. Only one was in a host with a gap, germanium, where r²SCAN has the right sign but over twice the size. No saddle's anisotropy was checked. A migration volume can depend on the supercell's size, mostly in oxides and Ge. In r²SCAN a larger supercell changed 13 of 77 migration volumes by over 10% and 0.5 Å³, with a median of 19% among those. Ten of them were among the 32 in oxides, and two among the five in Ge.", "definitions": "Strain and stress are positive in tension. The conventional cell's a lies along x and its b in the plane of x and y, and tensors are listed as xx, yy, zz, yz, xz and xy. The elastic dipole is minus the formation energy's slope in the strain, with the atoms' chemical potentials fixed. The relaxation volume is that energy's slope in the pressure, where 1 Å³ is 6.24 meV/GPa. It's the crystal's change of volume at a fixed number of sites. An atom's listed neighbours are only its nearest, and may leave out bonds that are over about a tenth longer. A charged defect's values depend on where its electrons go, and have the Fermi level tied to the valence band's top unless they name the conduction band. Where a strain splits either edge, dipoles and slopes take its mean. The barrier is the saddle's energy over the lowest form's, which needn't lie beside it, and leaves out the defect's formation. The migration dipole is the saddle's less the mean over the lowest form's orientations, and a positive migration volume means that pressure raises the barrier. Under biaxial strain the crystal is a film on the named plane with a free face, and under uniaxial stress a bar along the named direction with free sides, both by linear elasticity.", "notes": ["Another path's top lay within 0.15 eV of this saddle, and could come lower under strain.", "This charge needn't be the stable one at a given Fermi level.", "Without strain, one such path runs only along one line, or any equivalent one, and the search found none as low that spreads further.", "PBEsol has no value for the saddle, since an atom moved 0.36 Å from r²SCAN's structure."], "host_crystal": {"space_group": "Pca2_1", "a_b_c_Å": {"r²SCAN": [5.246, 5.03, 5.059], "HSE06": [5.245, 5.034, 5.061], "PBEsol": [5.228, 5.018, 5.042], "DD-r²SCAN": [5.226, 5.017, 5.043]}, "volume_per_atom_Å3": {"r²SCAN": 11.12, "HSE06": 11.14, "PBEsol": 11.02, "DD-r²SCAN": 11.02}, "bulk_modulus_GPa": {"r²SCAN": 223, "HSE06": 222, "PBEsol": 222, "DD-r²SCAN": 235}, "elastic_constants_in_r²SCAN_GPa": {"C11": 391, "C12": 149, "C13": 112, "C22": 419, "C23": 134, "C33": 411, "C44": 98, "C55": 94, "C66": 138}, "band_gap_eV": {"r²SCAN": 4.94, "HSE06": 6.09, "PBEsol": 4.34, "DD-r²SCAN": 6.9}, "gap_under_pressure_meV_per_GPa": {"r²SCAN": 11.1, "HSE06": 8.8, "PBEsol": 11.4, "DD-r²SCAN": 11.3}}, "lowest_form": {"charge": 1, "net_spin_μB": 0, "structure_in_r²SCAN": {"point_group_within_0.1_Å": "1", "in_words": "One H lies between the sites, with 1 O at 0.97 Å.", "nearest_atoms_Å": ["H 0.00 0.00 0.00", "O 0.73 0.55 -0.32"]}, "Bader_charges_and_volumes_in_r²SCAN": "H +0.57 e and 1.6 Å³; the perfect host's Hf +2.74 e and 9.8 Å³; the perfect host's O -1.37 e and 11.8 Å³", "elastic_dipole_eV": {"r²SCAN": [3.6, 0.6, 2.4, 2.0, 0.8, -2.5], "HSE06": [3.8, 0.6, 2.6, 2.0, 0.7, -2.6], "PBEsol": [3.3, 0.3, 2.1, 1.9, 0.6, -2.5], "DD-r²SCAN": [3.7, 0.4, 2.4, 2.0, 0.8, -2.7]}, "relaxation_volume_Å3": {"r²SCAN": 1.7, "HSE06": 1.8, "PBEsol": 1.4, "DD-r²SCAN": 1.5}, "relaxation_volume_with_the_Fermi_level_at_the_conduction_band_Å3": {"r²SCAN": 3.4, "HSE06": 3.2, "PBEsol": 3.2, "DD-r²SCAN": 3.3}}, "saddle": {"charge": 1, "net_spin_μB": 0, "structure_in_r²SCAN": {"point_group_within_0.1_Å": "1", "in_words": "One H lies between the sites, with 2 O at 1.16 to 1.28 Å. The host's other largest moves are O by 0.31 Å.", "nearest_atoms_Å": ["H 0.00 0.00 0.00", "O 0.43 0.17 -1.06", "O -0.71 0.16 1.06"]}, "Bader_charges_and_volumes_in_r²SCAN": "H +0.57 e and 1.1 Å³", "elastic_dipole_eV": {"r²SCAN": [5.3, 2.2, 0.8, -1.0, 0.9, -3.3], "HSE06": [5.4, 2.3, 0.9, -0.9, 0.9, -3.4], "DD-r²SCAN": [5.4, 2.1, 0.6, -0.9, 1.0, -3.5]}, "relaxation_volume_Å3": {"r²SCAN": 2.0, "HSE06": 2.1, "DD-r²SCAN": 1.9}, "relaxation_volume_with_the_Fermi_level_at_the_conduction_band_Å3": {"r²SCAN": 3.8, "HSE06": 3.5, "DD-r²SCAN": 3.7}}, "hop": {"largest_moves_between_its_ends": "H by (1.2, 1.2, -1.9) Å", "barrier_eV": {"r²SCAN": 0.82, "HSE06": 0.83, "DD-r²SCAN": 0.87}, "migration_dipole_eV": {"r²SCAN": [1.7, 1.6, -1.6, -1.0, 0.9, -3.3], "HSE06": [1.6, 1.7, -1.7, -0.9, 0.9, -3.4], "DD-r²SCAN": [1.8, 1.7, -1.7, -0.9, 1.0, -3.5]}, "migration_volume_Å3": {"r²SCAN": 0.4, "HSE06": 0.4, "DD-r²SCAN": 0.4}, "slopes_of_the_barrier": {"meV_per_%_of_biaxial_strain": {"(0 0 1)": {"r²SCAN": -43, "HSE06": -44, "DD-r²SCAN": -46}}, "meV_per_%_of_strain_under_uniaxial_stress": {"[1 0 0]": {"r²SCAN": -15, "HSE06": -14, "DD-r²SCAN": -15}}}, "classical_rates_with_an_assumed_prefactor_of_1e13_per_s": {"at_400_°C": {"log10_of_hops_per_s": {"r²SCAN": 6.8, "HSE06": 6.8, "DD-r²SCAN": 6.5}, "factor_at_1_GPa_of_pressure": {"r²SCAN": 0.96, "HSE06": 0.96, "DD-r²SCAN": 0.96}, "range_of_the_methods_in_decades": 0.3}}}, "agreement_of_the_methods": "Each of the defect's volumes and slopes has 3 to 4 methods. Of the 6 that aren't close to zero, they agree on every sign, and their range is a median 7% of the largest size.", "series_in_r²SCAN": {"hydrostatic_pressure": {"volume_change_%": [-1.5, 0.0, 1.5], "pressure_GPa": [3.49, 0.0, -3.19], "lowest_form": {"mean_distance_from_H_to_its_1_nearest_O_Å": [0.972, 0.972, 0.972]}, "saddle": {"mean_distance_from_H_to_its_2_nearest_O_Å": [1.221, 1.221, 1.222]}, "barrier_eV": [0.834, 0.825, 0.818]}, "biaxial_strain_on_(0 0 1)": {"strain_%": [-2.0, -1.0, 0.0, 1.0, 2.0], "stress_GPa": [-10.48, -5.03, 0.0, 4.53, 8.4], "volume_change_per_unit_strain": 1.4, "lowest_form": {"mean_distance_from_H_to_its_1_nearest_O_Å": [0.972, 0.972, 0.972, 0.972, 0.971]}, "saddle": {"mean_distance_from_H_to_its_2_nearest_O_Å": [1.219, 1.221, 1.221, 1.222, 1.221]}, "barrier_eV": [0.897, 0.864, 0.825, 0.78, 0.729]}, "uniaxial_stress_along_[1 0 0]": {"strain_%": [-1.0, 0.0, 1.0], "stress_GPa": [-3.38, 0.0, 3.15], "volume_change_per_unit_strain": 0.52, "lowest_form": {"mean_distance_from_H_to_its_1_nearest_O_Å": [0.972, 0.972, 0.972]}, "saddle": {"mean_distance_from_H_to_its_2_nearest_O_Å": [1.221, 1.221, 1.222]}, "barrier_eV": [0.84, 0.825, 0.81]}}, "run_times": ["r²SCAN relaxation and search for lower states of the perfect supercell, in the DFT code (144 atoms): 171 s on 16 vCPUs (AMD EPYC).", "r²SCAN relaxation and search for lower states, in the DFT code (145 atoms): 122 s on 16 vCPUs (AMD EPYC).", "r²SCAN relaxations and searches for lower states under strain of the perfect supercell, in the DFT code, 3 runs (144 atoms): 252 to 462 s each on 16 vCPUs (AMD EPYC).", "r²SCAN relaxations and searches for lower states under strain, in the DFT code (145 atoms): 933 s on 16 vCPUs (AMD EPYC).", "r²SCAN saddle search and search for lower states, in the DFT code (145 atoms): 571 s on 16 vCPUs (AMD EPYC).", "r²SCAN saddle searches and searches for lower states under strain, in the DFT code (145 atoms): 1,220 s on 16 vCPUs (AMD EPYC).", "HSE06 relaxation and search for lower states of the perfect supercell, in the DFT code (144 atoms): 43 s on one H200.", "HSE06 relaxation and search for lower states, in the DFT code (145 atoms): 38 s on one H200.", "HSE06 saddle search and search for lower states, in the DFT code (145 atoms): 60 s on one H200.", "PBEsol relaxation and search for lower states of the perfect supercell, in the DFT code (144 atoms): 105 s on 8 vCPUs (AMD EPYC).", "PBEsol relaxation and search for lower states, in the DFT code (145 atoms): 111 s on 8 vCPUs (AMD EPYC).", "PBEsol saddle search and search for lower states, in the DFT code (145 atoms): 581 s on 8 vCPUs (AMD EPYC).", "DD-r²SCAN relaxation and search for lower states of the perfect supercell, in the DFT code (144 atoms): 57 s on one H100.", "DD-r²SCAN relaxation and search for lower states, in the DFT code (145 atoms): 53 s on one H100.", "DD-r²SCAN saddle search and search for lower states, in the DFT code (145 atoms): 75 s on one H200."]}